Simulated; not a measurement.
{"formula": "Al2Se2S", "space_group": "Imm2", "property": "Pockels effect", "method": {"name": "r²SCAN perturbation theory for χ⁽²⁾, the Raman tensors and the Born charges, and r²SCAN+rVV10 finite displacements for the vibrations at Γ, in a clamped cell at 0 K and at low optical frequency", "program": "The DFT code, with our own scripts for combining those by Veithen, Gonze and Ghosez's formula", "known_error": "In our tests on ten bulk crystals with gaps over 1.5 eV in r²SCAN, a main entry was typically 16% from the measured one and 0.6 to 1.3 times it, but three or four times off against films of AlN and GaN, and other entries were rougher."}, "notes": ["r is in Voigt's notation, with x, y and z along a, b and c. Symmetry gives the entries that aren't listed, and all change sign in the inverted crystal.", "Each largest value is over all polarisations of the light and directions of the field. The field's sense, which isn't given, is the one that makes r positive, and its parts' signs follow that.", "A field E changes the refractive index n by −n³rE/2.", "The remaining notes are on the crystal's structure and ground state.", "The gap in r²SCAN+rVV10 is typically 20 to 30% too narrow, by our tests."], "structure": {"cell": {"a": 3.814, "b": 11.353, "c": 5.498}, "sites": [["Al", "4d", 0, 0.1558, 0], ["Se", "4d", 0, 0.3386, 0.2267], ["S", "2a", 0, 0, 0.2333]], "relaxed_in": "r²SCAN+rVV10", "starting_structure": "a calculated one, made by putting other elements into a structure from the Materials Project or the Crystallography Open Database and relaxing it with the learned potential PET-OMat"}, "values": {"largest_r_pm_per_V": 2.4, "largest_n3r_pm_per_V": 27.6, "largest_n3r_over_the_permittivity_along_the_field_pm_per_V": 3.04, "of_the_largest_r": {"light_polarised": "at θ = 46° from z and φ = 0° from x", "field": "at θ = 73° from z and φ = 0° from x", "electrons_part_pm_per_V": 1.5, "ions_part_pm_per_V": 0.9, "clamped_permittivity_along_the_field": 9.28, "vibrations_that_give_most": [{"frequency_cm-1": 96, "part_pm_per_V": 1.32, "kinetic_energy": "87% on S and 11% on Se"}, {"frequency_cm-1": 311, "part_pm_per_V": -0.36, "kinetic_energy": "75% on Al and 25% on Se"}]}, "of_the_largest_n3r_over_the_permittivity": {"light_polarised": "at θ = 49° from z and φ = 0° from x", "field": "at θ = 57° from z and φ = 0° from x", "refractive_index": 2.258, "r_pm_per_V": 2.31, "electrons_part_pm_per_V": 1.58, "ions_part_pm_per_V": 0.72, "clamped_permittivity_along_the_field": 8.73, "vibrations_that_give_most": [{"frequency_cm-1": 96, "part_pm_per_V": 1.14, "kinetic_energy": "87% on S and 11% on Se"}, {"frequency_cm-1": 311, "part_pm_per_V": -0.31, "kinetic_energy": "75% on Al and 25% on Se"}]}, "r_pm_per_V": {"r51": 2.3, "r23": -1.56, "r42": -1.5, "r13": 1.05, "r33": 0.3}, "electrons_parts_pm_per_V": {"r51": 1.3, "r23": -1.57, "r42": -1.6, "r13": 1.24, "r33": 0.51}, "ions_parts_pm_per_V": {"r51": 1.0, "r23": 0.01, "r42": 0.1, "r13": -0.19, "r33": -0.21}, "refractive_indices_for_light_polarised": {"along a": 2.279, "along b": 2.252, "along c": 2.232}}, "ground_state": {"method": "r²SCAN+rVV10", "program": "dft", "energy_above_hull_meV_per_atom": 19, "magnetic_order": "none"}, "notes_on_the_results": {"notes": ["The electrons' response keeps r²SCAN's own gap, which is about 2.7 eV on its k-mesh, though a mesh can miss the band edges. The cell is clamped, as above its acoustic resonances, so the part that a piezoelectric strain adds is left out.", "The product n³r is largest for about the same light and field as r."]}, "run_times": {"this_property": ["r²SCAN DFPT Raman tensors and χ⁽²⁾ with their ground state (5 atoms, 72 k-points, 576-point k-mesh for the density and further k-points of its own for the field's response): 59 s on 16 vCPUs (AMD EPYC).", "r²SCAN+rVV10 finite-difference Γ-point phonons with their ground state (5 atoms, 128 k-points): 43 s on 16 vCPUs (Intel Xeon).", "r²SCAN DFPT permittivity and Born charges with their ground state (5 atoms, 128 k-points, further k-points of its own for the field's response): 52 s on 4 vCPUs (Intel Xeon).", "Together these used 31 vCPU-minutes."]}}